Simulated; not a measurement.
{"material": "TiAl on InP(001)", "family": "semiconductors under one contact", "design": {"semiconductor": "InP", "face": "(001)", "contact": "TiAl"}, "name": "TiAl on InP(001)", "semiconductor": "InP", "semiconductor_face": "(001)", "contact": "TiAl", "contact_structure": "L1₀", "contact_space_group": "P4/mmm", "spin": "none, so any magnetic order is left out", "terminating_element": null, "segregated_element": null, "method": "Periodic cells of alternating semiconductor and contact, each with two interfaces and its own orientation of the contact, which takes the strain. The learned potential PET-MAD chose each cell's endings and arrangement. Our DFT code then relaxed all but the semiconductor's middle in r²SCAN (PAW, 480 eV). A barrier joins r²SCAN's Fermi level to the bulk's HSE06 band edges through the electrostatic potential in that middle, with spin–orbit coupling in the valence edge. It and the interface energy are means of the cell's two interfaces. The interface energy is against the bulk semiconductor and the strained contact, whose strain energy is the learned potential's, at the chemical potentials given, which are in the middle of any range that is left free, and against the pure element for any added atoms. That with no reservoir has each cell at the potentials that favour it least, of those that the two crystals allow. A relaxation has settled once its forces are under 0.12 eV/Å and the next step promises under 0.03 eV, or once they are under 0.35 eV/Å and two steps have gained under 0.03 eV.", "check_against_measurements": {"summary": "The calculated electron barriers were compared with 84 published values, for cleanly laid metals and a few silicides on 16 semiconductors, and their difference between two semiconductors under one contact was 0.42 eV off (root mean square), or 0.38 eV without two partly finished cases. Diamond, SiC, GaN and ZnO were then set aside, as their barriers had been 0.6 to 1.2 eV off in separate checks of changing the contact, and on the other eleven it was 0.30 eV off, against 0.58 eV for predicting none, with barriers that were 0.16 eV too low on average, and nearly 0.4 eV on ZnS, ZnTe and CdTe. The difference between two contacts on one III–V crystal was worse than predicting none, and so was that between two nitrides or other such compounds on Si or Ge. On Ge, counting a later comparison, six of the seven contacts that were calculated under 0.35 eV measure 0.49 to 0.60. The ordered alloys, InAs, GaSb, AlSb, AlP, BP, BAs, BeTe, CdSe, the polar faces of CdS, compound contacts on any of these but Si and Ge, hole barriers, interface energies and the effect of changing the face are unchecked.", "properties": {"electron barrier": {"bar": "missed, with an error in a change of 0.42 eV, against a bar of 0.40 and 1.50 for predicting no change, once two partly finished cases are counted", "least_change_taken_as_resolved": "0.45 eV"}}, "failed": {"a barrier's change between two contacts on one III–V crystal": "an error in a change of 0.22 eV, against a bar of 0.40 and 0.17 for predicting no change", "a barrier's change between two nitrides or other such compounds on Si or Ge": "an error in a change of 0.36 eV, against a bar of 0.40 and 0.26 for predicting no change"}}, "notes": ["every interface is clean and at 0 K; the search lets the outer 3 to 4 Å of each crystal mix, which for a reactive metal can take up most or all of the contact, as that may be only 11 Å thick", "the search is short and can miss the lowest arrangement, and the barriers have no image lowering or band bending", "the k-mesh is shifted to leave out the zone's centre, so states at a band's very edge aren't sampled; a negative barrier means that the Fermi level lies in the band, and its size is rough", "VASP supplied the band edges' small steps from the k-mesh to the true extrema, and the spin–orbit shift"], "caution": "Some of these results are doubtful; see the notes after them.", "electron_barrier_eV": 0.15, "hole_barrier_eV": 1.19, "hse06_band_gap_eV": 1.34, "interface_energy_J_per_m2": 0.09, "interface_energy_with_no_reservoir_J_per_m2": 0.74, "values_are": "means over the cells", "cells_without_a_result": 0, "barrier_standard_error_eV": 0.07, "barrier_standard_error_is": "from the 0.14 eV by which such a contact's cells usually scatter", "chemical_potentials_against_the_elements_eV": {"In": -0.38, "P": -0.38, "Ti": -0.45, "Al": -0.45}, "cells": [{"contact_face": "(110)", "contact_strains_percent": [2.7, -1.0], "area_angstrom2": 69.7, "formula": "Al25In33P38Ti30", "electron_barrier_eV": 0.26, "hole_barrier_eV": 1.07, "interface_energy_J_per_m2": 0.12, "rough_electron_barriers_at_the_semiconductors_upper_and_lower_faces_from_the_field_in_its_middle_eV": [0.43, 0.09], "k_mesh": [4, 4, 1], "largest_force_eV_per_angstrom": 0.266, "relaxation_settled": true, "thickest_mixed_layer_angstrom": 0.3, "contact_atoms": 55, "contact_atoms_over_3.6_angstrom_from_the_semiconductors": 30, "structure_from_the_learned_potential": {"lattice_angstrom": [[8.349, 0.0, 0.0], [0.0, 8.349, 0.0], [-2.077, 1.326, 38.083]], "species": ["Ti", "Ti", "Ti", "Ti", "Ti", "Ti", "Al", "Al", "Al", "Al", "Al", "Al", "Ti", "Ti", "Ti", "Ti", "Ti", "Ti", "P", "P", "P", "P", "P", "In", "In", "In", "In", "In", "P", "P", "P", "P", "In", "In", "In", "In", "P", "P", "P", "P", "In", "In", "In", "In", "P", "P", "P", "P", "In", "In", "In", "In", "P", "P", "P", "P", "In", "In", "In", "In", "P", "P", "P", "P", "In", "In", "In", "In", "P", "P", "P", "P", "In", "In", "In", "In", "P", "P", "P", "P", "In", "In", "In", "In", "Al", "P", "P", "P", "P", "P", "Ti", "Ti", "Ti", "Ti", "Ti", "Ti", "Al", "Al", "Al", "Al", "Al", "Al", "Ti", "Ti", "Ti", "Ti", "Ti", "Ti", "Al", "Al", "Al", "Al", "Al", "Al", "Ti", "Ti", "Ti", "Ti", "Ti", "Ti", "Al", "Al", "Al", "Al", "Al", "Al"], "cartesian_positions_angstrom": [[2.086, 7.636, -16.269], [6.258, 4.868, -16.278], [6.258, 7.636, -16.268], [2.087, 4.868, -16.277], [6.254, 2.078, -16.258], [2.091, 2.078, -16.257], [8.345, 0.649, -14.971], [8.345, 3.503, -14.977], [4.171, 6.25, -14.978], [4.172, 3.449, -14.964], [4.171, 0.704, -14.954], [8.346, 6.249, -14.858], [6.118, 4.826, -13.412], [2.221, 7.668, -13.409], [6.118, 7.668, -13.405], [2.224, 4.826, -13.412], [1.892, 2.074, -13.314], [6.45, 2.074, -13.314], [8.348, 0.499, -12.561], [8.345, 3.655, -12.567], [4.175, 3.22, -12.48], [4.172, 0.93, -12.466], [4.169, 6.252, -12.379], [8.347, 6.25, -11.973], [6.351, 2.082, -10.474], [1.985, 2.079, -10.471], [2.278, 6.253, -10.29], [6.064, 6.257, -10.29], [6.216, 0.033, -8.884], [2.134, 4.129, -8.882], [2.134, 0.029, -8.882], [6.215, 4.132, -8.885], [4.174, 4.152, -7.352], [4.174, 8.37, -7.353], [-0.001, 4.195, -7.423], [-0.001, 8.326, -7.422], [4.176, 6.26, -5.91], [4.176, 2.085, -5.881], [0.0, 6.259, -5.923], [0.0, 2.086, -5.952], [6.262, 2.087, -4.428], [6.262, 6.262, -4.428], [2.087, 2.087, -4.428], [2.087, 6.262, -4.428], [6.262, 4.174, -2.952], [6.262, 0.0, -2.952], [2.087, 4.174, -2.952], [2.087, 0.0, -2.952], [0.0, 8.349, -1.476], [0.0, 4.174, -1.476], [4.174, 8.349, -1.476], [4.174, 4.174, -1.476], [0.0, 2.087, 0.0], [0.0, 6.262, 0.0], [4.174, 2.087, 0.0], [4.174, 6.262, 0.0], [2.087, 6.262, 1.476], [2.087, 2.087, 1.476], [6.262, 6.262, 1.476], [6.262, 2.087, 1.476], [2.087, 0.0, 2.952], [2.087, 4.174, 2.952], [6.262, 0.0, 2.952], [6.262, 4.174, 2.952], [4.174, 4.174, 4.428], [4.174, 8.349, 4.428], [0.0, 4.174, 4.428], [0.0, 0.0, 4.428], [4.17, 6.26, 5.885], [4.164, 2.088, 5.934], [0.004, 6.26, 5.885], [0.013, 2.088, 5.934], [6.262, 2.065, 7.404], [6.261, 6.285, 7.334], [2.088, 2.086, 7.452], [2.087, 6.263, 7.356], [6.261, -0.01, 8.876], [6.255, 4.191, 8.842], [2.087, 8.316, 8.903], [2.081, 4.207, 8.922], [4.178, 7.75, 10.284], [8.344, 7.758, 10.286], [8.271, 4.778, 10.278], [4.238, 4.771, 10.282], [2.09, 4.731, 12.221], [6.27, 1.812, 12.362], [2.09, 2.211, 12.466], [6.267, 4.604, 12.466], [6.263, 7.948, 12.531], [2.091, 7.28, 12.564], [8.105, 6.221, 12.91], [4.424, 6.215, 12.918], [3.956, 0.585, 13.305], [0.226, 0.586, 13.307], [4.246, 3.378, 13.342], [8.287, 3.378, 13.345], [2.091, 4.805, 14.841], [6.267, 1.98, 14.868], [6.267, 4.801, 14.875], [2.092, 2.059, 14.907], [6.267, 7.577, 14.907], [2.092, 7.561, 14.95], [4.178, 6.182, 16.158], [0.01, 6.183, 16.158], [4.183, 0.632, 16.217], [0.004, 0.632, 16.218], [4.194, 3.398, 16.231], [8.342, 3.397, 16.233], [2.093, 2.011, 17.639], [6.267, 2.016, 17.634], [2.093, 4.801, 17.597], [6.268, 4.805, 17.614], [2.093, 7.58, 17.633], [6.267, 7.572, 17.618], [4.175, 3.406, 19.021], [0.012, 3.406, 19.022], [4.183, 6.188, 18.99], [0.005, 6.188, 18.99], [4.193, 0.621, 19.016], [-0.005, 0.621, 19.016], [2.094, 2.01, 20.399], [6.268, 2.019, 20.396], [2.094, 4.8, 20.385], [6.268, 4.795, 20.386], [2.094, 7.58, 20.387], [6.268, 7.576, 20.412]]}, "structure_relaxed_in_r2scan": {"lattice_angstrom": [[8.349, 0.0, 0.0], [0.0, 8.349, 0.0], [-2.087, 1.36, 38.067]], "species": ["Ti", "Ti", "Ti", "Ti", "Ti", "Ti", "Al", "Al", "Al", "Al", "Al", "Al", "Ti", "Ti", "Ti", "Ti", "Ti", "Ti", "P", "P", "P", "P", "P", "In", "In", "In", "In", "In", "P", "P", "P", "P", "In", "In", "In", "In", "P", "P", "P", "P", "In", "In", "In", "In", "P", "P", "P", "P", "In", "In", "In", "In", "P", "P", "P", "P", "In", "In", "In", "In", "P", "P", "P", "P", "In", "In", "In", "In", "P", "P", "P", "P", "In", "In", "In", "In", "P", "P", "P", "P", "In", "In", "In", "In", "Al", "P", "P", "P", "P", "P", "Ti", "Ti", "Ti", "Ti", "Ti", "Ti", "Al", "Al", "Al", "Al", "Al", "Al", "Ti", "Ti", "Ti", "Ti", "Ti", "Ti", "Al", "Al", "Al", "Al", "Al", "Al", "Ti", "Ti", "Ti", "Ti", "Ti", "Ti", "Al", "Al", "Al", "Al", "Al", "Al"], "cartesian_positions_angstrom": [[2.092, 7.648, -16.284], [6.257, 4.859, -16.328], [6.257, 7.648, -16.284], [2.092, 4.859, -16.328], [6.251, 2.078, -16.236], [2.098, 2.078, -16.236], [8.349, 0.678, -14.96], [8.349, 3.465, -15.006], [4.174, 6.242, -15.027], [4.175, 3.464, -14.972], [4.174, 0.699, -14.951], [8.349, 6.252, -14.977], [6.291, 4.809, -13.554], [2.15, 7.66, -13.488], [6.199, 7.66, -13.489], [2.058, 4.809, -13.554], [2.081, 2.066, -13.318], [6.268, 2.067, -13.318], [8.349, 0.581, -12.564], [8.349, 3.56, -12.609], [4.175, 3.721, -12.507], [4.174, 0.589, -12.53], [4.174, 6.024, -12.403], [8.349, 6.26, -12.041], [6.241, 2.079, -10.523], [2.108, 2.079, -10.522], [2.215, 6.271, -10.302], [6.134, 6.27, -10.302], [6.217, 0.046, -8.884], [2.132, 4.134, -8.898], [2.132, 0.046, -8.884], [6.217, 4.134, -8.898], [4.174, 4.162, -7.363], [4.175, 8.367, -7.352], [0.0, 4.19, -7.434], [0.0, 8.34, -7.426], [4.175, 6.262, -5.904], [4.174, 2.092, -5.881], [-0.0, 6.264, -5.928], [-0.0, 2.092, -5.94], [6.262, 2.087, -4.428], [6.262, 6.262, -4.428], [2.087, 2.087, -4.428], [2.087, 6.262, -4.428], [6.262, 4.174, -2.952], [6.262, 0.0, -2.952], [2.087, 4.174, -2.952], [2.087, 0.0, -2.952], [0.0, 8.349, -1.476], [0.0, 4.174, -1.476], [4.174, 8.349, -1.476], [4.174, 4.174, -1.476], [0.0, 2.087, 0.0], [0.0, 6.262, 0.0], [4.174, 2.087, 0.0], [4.174, 6.262, 0.0], [2.087, 6.262, 1.476], [2.087, 2.087, 1.476], [6.262, 6.262, 1.476], [6.262, 2.087, 1.476], [2.087, 0.0, 2.952], [2.087, 4.174, 2.952], [6.262, 0.0, 2.952], [6.262, 4.174, 2.952], [4.174, 4.174, 4.428], [4.174, 8.349, 4.428], [0.0, 4.174, 4.428], [0.0, 0.0, 4.428], [4.173, 6.26, 5.884], [4.175, 2.089, 5.924], [0.002, 6.26, 5.884], [-0.0, 2.089, 5.924], [6.262, 2.087, 7.422], [6.262, 6.288, 7.353], [2.088, 2.08, 7.421], [2.088, 6.248, 7.359], [6.262, -0.005, 8.886], [6.262, 4.209, 8.877], [2.088, 8.319, 8.876], [2.088, 4.18, 8.89], [4.166, 7.753, 10.293], [8.359, 7.753, 10.293], [8.309, 4.748, 10.32], [4.215, 4.748, 10.32], [2.088, 4.765, 12.219], [6.262, 1.856, 12.379], [2.088, 2.222, 12.435], [6.262, 4.692, 12.499], [6.262, 7.934, 12.492], [2.088, 7.35, 12.539], [8.208, 6.237, 12.952], [4.317, 6.238, 12.952], [4.013, 0.628, 13.298], [0.163, 0.628, 13.298], [4.237, 3.44, 13.328], [8.288, 3.441, 13.328], [2.088, 4.845, 14.809], [6.262, 2.023, 14.869], [6.262, 4.831, 14.881], [2.088, 2.076, 14.869], [6.262, 7.626, 14.855], [2.088, 7.621, 14.9], [4.182, 6.228, 16.114], [-0.007, 6.228, 16.113], [4.18, 0.667, 16.18], [-0.005, 0.667, 16.18], [4.178, 3.438, 16.217], [8.346, 3.438, 16.216], [2.088, 2.04, 17.614], [6.262, 2.059, 17.609], [2.088, 4.832, 17.564], [6.262, 4.839, 17.598], [2.088, 7.626, 17.589], [6.262, 7.604, 17.586], [4.168, 3.44, 18.998], [0.008, 3.44, 18.998], [4.165, 6.223, 18.941], [0.01, 6.223, 18.941], [4.193, 0.658, 18.986], [-0.018, 0.658, 18.986], [2.088, 2.05, 20.368], [6.262, 2.053, 20.37], [2.088, 4.829, 20.349], [6.262, 4.828, 20.336], [2.088, 7.617, 20.332], [6.262, 7.61, 20.351]]}}, {"contact_face": "(001)", "contact_strains_percent": [5.0, 5.0], "area_angstrom2": 69.7, "formula": "Al24In32P38Ti33", "electron_barrier_eV": 0.17, "hole_barrier_eV": 1.17, "interface_energy_J_per_m2": -0.16, "rough_electron_barriers_at_the_semiconductors_upper_and_lower_faces_from_the_field_in_its_middle_eV": [0.01, 0.32], "k_mesh": [4, 4, 1], "largest_force_eV_per_angstrom": 0.086, "relaxation_settled": true, "thickest_mixed_layer_angstrom": 1.4, "contact_atoms": 57, "contact_atoms_over_3.6_angstrom_from_the_semiconductors": 32, "structure_from_the_learned_potential": {"lattice_angstrom": [[8.349, 0.0, 0.0], [0.0, 8.349, 0.0], [2.021, -2.078, 38.746]], "species": ["Al", "Al", "Al", "Al", "Al", "Al", "Al", "Al", "Ti", "Ti", "Ti", "Ti", "Ti", "Ti", "Ti", "Ti", "P", "P", "P", "P", "P", "In", "In", "In", "In", "P", "P", "P", "P", "In", "In", "In", "In", "P", "P", "P", "P", "In", "In", "In", "In", "P", "P", "P", "P", "In", "In", "In", "In", "P", "P", "P", "P", "In", "In", "In", "In", "P", "P", "P", "P", "In", "In", "In", "In", "P", "P", "P", "P", "In", "In", "In", "In", "P", "P", "P", "P", "In", "In", "In", "In", "Ti", "P", "P", "P", "P", "P", "Ti", "Ti", "Ti", "Ti", "Ti", "Ti", "Ti", "Ti", "Al", "Al", "Al", "Al", "Al", "Al", "Al", "Al", "Ti", "Ti", "Ti", "Ti", "Ti", "Ti", "Ti", "Ti", "Al", "Al", "Al", "Al", "Al", "Al", "Al", "Al", "Ti", "Ti", "Ti", "Ti", "Ti", "Ti", "Ti", "Ti"], "cartesian_positions_angstrom": [[2.089, 8.334, -15.531], [8.319, 2.084, -15.504], [4.204, 2.085, -15.504], [8.32, 6.24, -15.502], [4.204, 6.24, -15.502], [2.087, 4.161, -15.485], [6.261, 4.162, -15.453], [6.263, 8.339, -15.461], [2.088, 6.316, -13.63], [2.089, 2.001, -13.632], [0.078, 8.336, -13.6], [4.1, 8.337, -13.599], [3.997, 4.155, -13.474], [0.182, 4.153, -13.472], [6.267, 1.889, -13.402], [6.265, 6.442, -13.4], [6.263, 4.167, -12.998], [0.16, 6.36, -12.045], [4.016, 6.362, -12.045], [0.161, 1.964, -12.043], [4.019, 1.967, -12.044], [6.27, 6.293, -10.394], [6.27, 2.048, -10.393], [2.09, 6.311, -10.284], [2.093, 2.034, -10.284], [6.263, 4.172, -8.952], [2.087, 4.173, -8.895], [6.261, 8.346, -8.86], [2.087, 8.347, -8.79], [4.186, 4.174, -7.419], [4.192, 8.348, -7.351], [-0.013, 4.173, -7.418], [-0.021, 8.348, -7.352], [4.181, 6.243, -5.919], [4.181, 2.102, -5.92], [-0.004, 6.243, -5.919], [-0.004, 2.101, -5.919], [6.262, 2.087, -4.428], [6.262, 6.262, -4.428], [2.087, 2.087, -4.428], [2.087, 6.262, -4.428], [6.262, 4.174, -2.952], [6.262, 0.0, -2.952], [2.087, 4.174, -2.952], [2.087, 0.0, -2.952], [0.0, 8.349, -1.476], [0.0, 4.174, -1.476], [4.174, 8.349, -1.476], [4.174, 4.174, -1.476], [0.0, 2.087, 0.0], [0.0, 6.262, 0.0], [4.174, 2.087, 0.0], [4.174, 6.262, 0.0], [2.087, 6.262, 1.476], [2.087, 2.087, 1.476], [6.262, 6.262, 1.476], [6.262, 2.087, 1.476], [2.087, 0.0, 2.952], [2.087, 4.174, 2.952], [6.262, 0.0, 2.952], [6.262, 4.174, 2.952], [4.174, 4.174, 4.428], [4.174, 8.349, 4.428], [0.0, 4.174, 4.428], [0.0, 0.0, 4.428], [4.173, 6.273, 5.897], [4.171, 2.075, 5.897], [-0.002, 6.255, 5.947], [-0.004, 2.092, 5.945], [6.227, 2.005, 7.381], [6.229, 6.352, 7.382], [2.111, 2.102, 7.397], [2.114, 6.244, 7.397], [6.109, 4.177, 8.792], [2.051, 8.347, 8.843], [2.446, 4.171, 8.888], [6.248, 8.352, 8.978], [0.056, 4.179, 9.669], [4.086, 0.001, 10.38], [0.041, 0.005, 10.45], [5.603, 4.17, 11.276], [2.152, 4.172, 11.412], [3.722, 2.254, 11.931], [3.727, 6.093, 11.932], [0.204, 2.413, 11.953], [0.199, 5.938, 11.955], [6.192, 0.004, 12.864], [0.129, 8.338, 13.324], [3.906, 8.342, 13.351], [6.25, 6.052, 13.431], [6.262, 2.299, 13.434], [2.004, 6.175, 13.694], [2.003, 2.166, 13.697], [4.051, 4.17, 13.71], [0.0, 4.173, 13.752], [6.195, 8.348, 15.387], [2.014, 8.345, 15.468], [4.147, 6.311, 15.504], [4.15, 2.035, 15.505], [8.243, 6.329, 15.515], [8.243, 2.018, 15.516], [6.185, 4.177, 15.514], [2.038, 4.174, 15.61], [6.197, 2.059, 17.431], [4.122, 8.346, 17.44], [6.196, 6.283, 17.434], [4.126, 4.17, 17.448], [2.02, 2.058, 17.44], [8.268, 8.346, 17.457], [2.02, 6.283, 17.442], [8.268, 4.171, 17.446], [8.282, 2.089, 19.378], [6.191, 8.351, 19.384], [8.282, 6.256, 19.376], [6.196, 4.168, 19.375], [4.109, 2.084, 19.381], [2.025, 8.351, 19.379], [4.109, 6.26, 19.376], [2.021, 4.168, 19.374], [6.21, 2.084, 21.332], [4.108, 8.348, 21.312], [6.204, 6.256, 21.308], [4.108, 4.164, 21.31], [2.007, 2.083, 21.331], [8.283, 8.348, 21.312], [2.013, 6.256, 21.307], [8.283, 4.166, 21.315]]}, "structure_relaxed_in_r2scan": {"lattice_angstrom": [[8.349, 0.0, 0.0], [0.0, 8.349, 0.0], [2.032, -2.081, 38.736]], "species": ["Al", "Al", "Al", "Al", "Al", "Al", "Al", "Al", "Ti", "Ti", "Ti", "Ti", "Ti", "Ti", "Ti", "Ti", "P", "P", "P", "P", "P", "In", "In", "In", "In", "P", "P", "P", "P", "In", "In", "In", "In", "P", "P", "P", "P", "In", "In", "In", "In", "P", "P", "P", "P", "In", "In", "In", "In", "P", "P", "P", "P", "In", "In", "In", "In", "P", "P", "P", "P", "In", "In", "In", "In", "P", "P", "P", "P", "In", "In", "In", "In", "P", "P", "P", "P", "In", "In", "In", "In", "Ti", "P", "P", "P", "P", "P", "Ti", "Ti", "Ti", "Ti", "Ti", "Ti", "Ti", "Ti", "Al", "Al", "Al", "Al", "Al", "Al", "Al", "Al", "Ti", "Ti", "Ti", "Ti", "Ti", "Ti", "Ti", "Ti", "Al", "Al", "Al", "Al", "Al", "Al", "Al", "Al", "Ti", "Ti", "Ti", "Ti", "Ti", "Ti", "Ti", "Ti"], "cartesian_positions_angstrom": [[2.082, 8.332, -15.625], [8.251, 2.097, -15.546], [4.276, 2.098, -15.541], [8.26, 6.236, -15.543], [4.267, 6.236, -15.542], [2.081, 4.175, -15.567], [6.264, 4.168, -15.481], [6.264, 8.339, -15.459], [2.088, 6.298, -13.832], [2.087, 2.036, -13.85], [0.109, 8.342, -13.685], [4.069, 8.343, -13.688], [3.97, 4.167, -13.454], [0.207, 4.165, -13.446], [6.266, 1.846, -13.198], [6.265, 6.486, -13.199], [6.262, 4.166, -13.006], [0.265, 6.38, -12.139], [3.914, 6.383, -12.141], [0.271, 1.952, -12.142], [3.909, 1.953, -12.146], [6.26, 6.248, -10.416], [6.26, 2.098, -10.419], [2.09, 6.308, -10.295], [2.091, 2.03, -10.295], [6.262, 4.172, -8.879], [2.088, 4.17, -8.879], [6.262, 8.348, -8.89], [2.088, 8.344, -8.771], [4.18, 4.172, -7.394], [4.214, 8.346, -7.36], [-0.005, 4.173, -7.396], [-0.038, 8.347, -7.36], [4.176, 6.25, -5.899], [4.176, 2.095, -5.9], [-0.002, 6.25, -5.9], [-0.002, 2.095, -5.9], [6.262, 2.087, -4.428], [6.262, 6.262, -4.428], [2.087, 2.087, -4.428], [2.087, 6.262, -4.428], [6.262, 4.174, -2.952], [6.262, 0.0, -2.952], [2.087, 4.174, -2.952], [2.087, 0.0, -2.952], [0.0, 8.349, -1.476], [0.0, 4.174, -1.476], [4.174, 8.349, -1.476], [4.174, 4.174, -1.476], [0.0, 2.087, 0.0], [0.0, 6.262, 0.0], [4.174, 2.087, 0.0], [4.174, 6.262, 0.0], [2.087, 6.262, 1.476], [2.087, 2.087, 1.476], [6.262, 6.262, 1.476], [6.262, 2.087, 1.476], [2.087, 0.0, 2.952], [2.087, 4.174, 2.952], [6.262, 0.0, 2.952], [6.262, 4.174, 2.952], [4.174, 4.174, 4.428], [4.174, 8.349, 4.428], [0.0, 4.174, 4.428], [0.0, 0.0, 4.428], [4.155, 6.265, 5.894], [4.155, 2.083, 5.894], [0.003, 6.254, 5.931], [0.003, 2.095, 5.931], [6.23, 2.021, 7.364], [6.23, 6.326, 7.364], [2.101, 2.11, 7.426], [2.101, 6.236, 7.426], [6.137, 4.173, 8.81], [2.047, 8.347, 8.864], [2.406, 4.173, 8.924], [6.241, 8.348, 8.915], [0.031, 4.174, 9.841], [4.118, -0.002, 10.364], [-0.006, -0.001, 10.427], [5.414, 4.171, 11.235], [2.216, 4.172, 11.488], [3.653, 2.209, 11.926], [3.652, 6.135, 11.928], [0.178, 2.429, 12.026], [0.177, 5.917, 12.026], [6.195, -0.002, 12.929], [0.176, 8.349, 13.194], [3.871, 8.345, 13.279], [6.298, 6.018, 13.42], [6.3, 2.327, 13.421], [2.004, 6.155, 13.729], [2.005, 2.19, 13.729], [4.09, 4.17, 13.71], [0.015, 4.173, 13.862], [6.211, 8.345, 15.431], [2.01, 8.346, 15.459], [4.156, 6.301, 15.511], [4.157, 2.043, 15.513], [8.255, 6.363, 15.538], [8.256, 1.981, 15.537], [6.178, 4.174, 15.543], [2.095, 4.174, 15.634], [6.2, 2.043, 17.407], [4.13, 8.346, 17.452], [6.197, 6.301, 17.411], [4.152, 4.171, 17.456], [2.034, 2.033, 17.438], [8.273, 8.348, 17.506], [2.038, 6.311, 17.442], [8.281, 4.17, 17.422], [8.287, 2.099, 19.347], [6.18, 8.346, 19.375], [8.288, 6.246, 19.344], [6.208, 4.174, 19.356], [4.123, 2.078, 19.368], [2.052, 8.345, 19.375], [4.122, 6.267, 19.368], [2.038, 4.174, 19.343], [6.247, 2.088, 21.307], [4.12, 8.359, 21.302], [6.25, 6.257, 21.301], [4.12, 4.16, 21.284], [1.989, 2.091, 21.285], [8.292, 8.349, 21.214], [1.987, 6.254, 21.278], [8.295, 4.171, 21.216]]}}, {"contact_face": "(110)", "contact_strains_percent": [5.0, -3.2], "area_angstrom2": 69.7, "formula": "Al24In32P38Ti32", "electron_barrier_eV": 0.0, "hole_barrier_eV": 1.33, "interface_energy_J_per_m2": 0.07, "rough_electron_barriers_at_the_semiconductors_upper_and_lower_faces_from_the_field_in_its_middle_eV": [0.07, -0.07], "k_mesh": [4, 2, 1], "largest_force_eV_per_angstrom": 0.043, "relaxation_settled": true, "thickest_mixed_layer_angstrom": 1.9, "contact_atoms": 56, "contact_atoms_over_3.6_angstrom_from_the_semiconductors": 32, "structure_from_the_learned_potential": {"lattice_angstrom": [[4.174, 4.174, 0.0], [-8.349, 8.349, 0.0], [0.928, 0.968, 38.116]], "species": ["Ti", "Ti", "Ti", "Ti", "Ti", "Ti", "Al", "Al", "Al", "Al", "Al", "Al", "Ti", "Ti", "Ti", "Ti", "Ti", "Ti", "P", "P", "P", "P", "P", "In", "Ti", "In", "In", "In", "P", "P", "P", "P", "In", "In", "In", "In", "P", "P", "P", "P", "In", "In", "In", "In", "P", "P", "P", "P", "In", "In", "In", "In", "P", "P", "P", "P", "In", "In", "In", "In", "P", "P", "P", "P", "In", "In", "In", "In", "P", "P", "P", "P", "In", "In", "In", "In", "P", "P", "P", "P", "In", "In", "In", "In", "P", "Ti", "P", "P", "P", "P", "Ti", "Ti", "Ti", "Ti", "Ti", "Ti", "Al", "Al", "Al", "Al", "Al", "Al", "Ti", "Ti", "Ti", "Ti", "Ti", "Ti", "Al", "Al", "Al", "Al", "Al", "Al", "Ti", "Ti", "Ti", "Ti", "Ti", "Ti", "Al", "Al", "Al", "Al", "Al", "Al"], "cartesian_positions_angstrom": [[1.155, 6.574, -16.217], [-0.931, 4.489, -16.221], [-1.627, 9.367, -16.147], [-6.484, 10.037, -16.152], [-4.39, 12.13, -16.144], [-3.716, 7.278, -16.11], [1.508, 4.167, -14.911], [-3.351, 4.818, -14.879], [-0.608, 2.051, -14.874], [-1.263, 6.907, -14.84], [-4.046, 9.705, -14.775], [-6.141, 7.622, -14.659], [-0.853, 4.444, -13.345], [-4.484, 12.184, -13.29], [-1.546, 9.258, -13.264], [-6.521, 10.162, -13.272], [1.151, 6.575, -13.21], [-3.692, 7.247, -13.177], [-3.211, 4.823, -12.498], [1.471, 4.168, -12.513], [-0.545, 2.054, -12.358], [-4.063, 9.732, -12.333], [-1.238, 6.898, -12.287], [-5.945, 6.566, -10.788], [-0.125, 8.258, -10.533], [-6.309, 10.344, -10.463], [1.852, 6.126, -10.371], [-2.8, 6.562, -10.107], [-2.173, 4.214, -8.946], [-1.976, 8.663, -8.854], [-6.27, 8.308, -8.917], [2.103, 4.076, -8.901], [4.177, 4.152, -7.404], [-0.013, 4.152, -7.444], [0.042, 8.344, -7.271], [-4.194, 8.386, -7.411], [-0.011, 2.078, -5.946], [-0.009, 6.212, -5.921], [-4.156, 6.304, -5.912], [-4.172, 10.439, -5.912], [-2.087, 10.436, -4.428], [-6.262, 10.436, -4.428], [2.087, 6.262, -4.428], [-2.087, 6.262, -4.428], [-6.262, 8.349, -2.952], [2.087, 4.174, -2.952], [-2.087, 4.174, -2.952], [-2.087, 8.349, -2.952], [0.0, 8.349, -1.476], [-4.174, 8.349, -1.476], [4.174, 4.174, -1.476], [0.0, 4.174, -1.476], [-4.174, 6.262, 0.0], [-4.174, 10.436, 0.0], [0.0, 2.087, 0.0], [0.0, 6.262, 0.0], [2.087, 6.262, 1.476], [-2.087, 6.262, 1.476], [-2.087, 10.436, 1.476], [2.087, 2.087, 1.476], [-2.087, 4.174, 2.952], [-2.087, 8.349, 2.952], [-6.262, 8.349, 2.952], [2.087, 4.174, 2.952], [4.174, 4.174, 4.428], [0.0, 4.174, 4.428], [0.0, 8.349, 4.428], [-4.174, 8.349, 4.428], [0.022, 2.098, 5.96], [0.077, 6.262, 5.914], [-4.207, 6.249, 5.902], [-4.25, 10.437, 5.898], [-2.174, 10.343, 7.323], [2.09, 2.127, 7.476], [2.133, 6.234, 7.463], [-2.056, 6.31, 7.275], [-6.229, 8.257, 8.764], [-2.183, 4.271, 8.783], [-2.177, 8.29, 8.875], [2.21, 4.194, 9.087], [-0.167, 4.472, 10.214], [-4.242, 7.585, 10.239], [-4.302, 4.659, 10.327], [-7.973, 8.332, 10.517], [0.762, 6.722, 11.496], [2.194, 4.867, 11.788], [0.455, 3.061, 12.458], [-5.172, 8.586, 12.504], [-3.047, 10.548, 12.532], [-2.431, 5.865, 12.662], [-7.634, 8.853, 13.299], [-4.846, 6.202, 13.329], [-5.473, 10.921, 13.372], [-2.136, 3.4, 13.411], [-0.104, 5.503, 13.466], [-2.801, 8.236, 13.486], [2.45, 5.082, 14.728], [-0.362, 7.939, 14.921], [0.362, 3.006, 14.934], [-3.092, 10.676, 14.972], [-5.217, 8.577, 14.984], [-2.456, 5.813, 15.038], [-7.658, 8.936, 16.259], [-2.076, 3.344, 16.279], [-5.556, 11.029, 16.279], [0.03, 5.448, 16.309], [-4.874, 6.165, 16.319], [-2.79, 8.254, 16.347], [-2.435, 5.805, 17.744], [0.363, 3.006, 17.709], [-5.226, 8.596, 17.734], [-0.343, 7.902, 17.712], [2.458, 5.098, 17.683], [-3.128, 10.689, 17.73], [-4.877, 6.161, 19.136], [-2.082, 3.358, 19.101], [-7.643, 8.928, 19.12], [-2.788, 8.247, 19.149], [0.012, 5.455, 19.101], [-5.556, 11.014, 19.127], [-2.44, 5.811, 20.512], [0.359, 3.01, 20.506], [-5.211, 8.59, 20.57], [-0.352, 7.903, 20.52], [2.451, 5.099, 20.492], [-3.128, 10.673, 20.543]]}, "structure_relaxed_in_r2scan": {"lattice_angstrom": [[4.174, 4.174, 0.0], [-8.349, 8.349, 0.0], [0.942, 0.963, 38.112]], "species": ["Ti", "Ti", "Ti", "Ti", "Ti", "Ti", "Al", "Al", "Al", "Al", "Al", "Al", "Ti", "Ti", "Ti", "Ti", "Ti", "Ti", "P", "P", "P", "P", "P", "In", "Ti", "In", "In", "In", "P", "P", "P", "P", "In", "In", "In", "In", "P", "P", "P", "P", "In", "In", "In", "In", "P", "P", "P", "P", "In", "In", "In", "In", "P", "P", "P", "P", "In", "In", "In", "In", "P", "P", "P", "P", "In", "In", "In", "In", "P", "P", "P", "P", "In", "In", "In", "In", "P", "P", "P", "P", "In", "In", "In", "In", "P", "Ti", "P", "P", "P", "P", "Ti", "Ti", "Ti", "Ti", "Ti", "Ti", "Al", "Al", "Al", "Al", "Al", "Al", "Ti", "Ti", "Ti", "Ti", "Ti", "Ti", "Al", "Al", "Al", "Al", "Al", "Al", "Ti", "Ti", "Ti", "Ti", "Ti", "Ti", "Al", "Al", "Al", "Al", "Al", "Al"], "cartesian_positions_angstrom": [[1.153, 6.578, -16.186], [-0.925, 4.481, -16.17], [-1.63, 9.372, -16.151], [-6.476, 10.032, -16.149], [-4.386, 12.127, -16.141], [-3.723, 7.294, -16.108], [1.521, 4.146, -14.904], [-3.365, 4.827, -14.879], [-0.612, 2.03, -14.859], [-1.281, 6.914, -14.828], [-4.05, 9.708, -14.763], [-6.141, 7.635, -14.645], [-0.847, 4.361, -13.3], [-4.423, 12.157, -13.294], [-1.599, 9.302, -13.234], [-6.503, 10.136, -13.215], [1.109, 6.542, -13.158], [-3.746, 7.282, -13.111], [-3.193, 4.792, -12.526], [1.519, 4.147, -12.539], [-0.595, 2.028, -12.372], [-4.06, 9.724, -12.35], [-1.302, 6.891, -12.314], [-5.836, 6.701, -10.886], [-0.161, 8.247, -10.589], [-6.333, 10.367, -10.435], [1.691, 6.113, -10.313], [-2.746, 6.528, -10.039], [-2.147, 4.227, -8.911], [-2.0, 8.693, -8.868], [-6.26, 8.31, -8.908], [2.101, 4.084, -8.869], [4.192, 4.153, -7.398], [-0.011, 4.154, -7.421], [0.018, 8.341, -7.298], [-4.176, 8.389, -7.422], [-0.007, 2.077, -5.924], [-0.005, 6.225, -5.903], [-4.158, 6.303, -5.905], [-4.174, 10.437, -5.899], [-2.087, 10.436, -4.428], [-6.262, 10.436, -4.428], [2.087, 6.262, -4.428], [-2.087, 6.262, -4.428], [-6.262, 8.349, -2.952], [2.087, 4.174, -2.952], [-2.087, 4.174, -2.952], [-2.087, 8.349, -2.952], [0.0, 8.349, -1.476], [-4.174, 8.349, -1.476], [4.174, 4.174, -1.476], [0.0, 4.174, -1.476], [-4.174, 6.262, 0.0], [-4.174, 10.436, 0.0], [0.0, 2.087, 0.0], [0.0, 6.262, 0.0], [2.087, 6.262, 1.476], [-2.087, 6.262, 1.476], [-2.087, 10.436, 1.476], [2.087, 2.087, 1.476], [-2.087, 4.174, 2.952], [-2.087, 8.349, 2.952], [-6.262, 8.349, 2.952], [2.087, 4.174, 2.952], [4.174, 4.174, 4.428], [0.0, 4.174, 4.428], [0.0, 8.349, 4.428], [-4.174, 8.349, 4.428], [0.019, 2.092, 5.947], [0.076, 6.269, 5.893], [-4.221, 6.252, 5.888], [-4.264, 10.442, 5.899], [-2.188, 10.374, 7.339], [2.07, 2.141, 7.505], [2.129, 6.236, 7.464], [-2.057, 6.326, 7.255], [-6.214, 8.274, 8.804], [-2.16, 4.285, 8.744], [-2.203, 8.299, 8.846], [2.132, 4.218, 9.088], [-0.228, 4.564, 10.282], [-4.216, 7.546, 10.285], [-4.289, 4.66, 10.234], [-8.004, 8.245, 10.527], [0.76, 6.787, 11.478], [2.202, 4.854, 11.8], [0.499, 3.046, 12.504], [-5.229, 8.546, 12.572], [-3.038, 10.547, 12.539], [-2.413, 5.847, 12.622], [-7.65, 8.907, 13.287], [-4.826, 6.137, 13.314], [-5.433, 10.908, 13.319], [-2.098, 3.349, 13.373], [-0.063, 5.452, 13.432], [-2.806, 8.231, 13.46], [2.458, 5.062, 14.725], [-0.359, 7.924, 14.872], [0.373, 2.998, 14.941], [-3.082, 10.678, 14.961], [-5.223, 8.557, 14.982], [-2.425, 5.794, 14.992], [-7.655, 8.926, 16.26], [-2.069, 3.341, 16.276], [-5.549, 11.02, 16.275], [0.037, 5.44, 16.299], [-4.86, 6.152, 16.288], [-2.788, 8.247, 16.311], [-2.422, 5.797, 17.734], [0.373, 3.002, 17.71], [-5.22, 8.582, 17.732], [-0.333, 7.891, 17.692], [2.459, 5.088, 17.68], [-3.116, 10.68, 17.726], [-4.865, 6.156, 19.119], [-2.068, 3.347, 19.094], [-7.634, 8.924, 19.119], [-2.772, 8.242, 19.139], [0.019, 5.453, 19.105], [-5.544, 11.007, 19.121], [-2.43, 5.8, 20.507], [0.369, 3.012, 20.507], [-5.194, 8.584, 20.562], [-0.333, 7.897, 20.521], [2.454, 5.088, 20.492], [-3.119, 10.665, 20.525]]}}, {"contact_face": "(001)", "contact_strains_percent": [-1.0, -1.0], "area_angstrom2": 69.7, "formula": "Al27In32P37Ti37", "electron_barrier_eV": 0.17, "hole_barrier_eV": 1.16, "interface_energy_J_per_m2": 0.32, "k_mesh": [4, 4, 1], "largest_force_eV_per_angstrom": 0.075, "relaxation_settled": true, "thickest_mixed_layer_angstrom": 2.3, "contact_atoms": 64, "contact_atoms_over_3.6_angstrom_from_the_semiconductors": 38, "structure_from_the_learned_potential": {"lattice_angstrom": [[8.349, 0.0, 0.0], [0.0, 8.349, 0.0], [1.212, -0.779, 39.024]], "species": ["Al", "Al", "Al", "Al", "Al", "Al", "Al", "Al", "Al", "Ti", "Ti", "Ti", "Ti", "P", "Ti", "Ti", "Ti", "Ti", "P", "P", "P", "P", "Ti", "In", "In", "In", "In", "P", "P", "P", "P", "In", "In", "In", "In", "P", "P", "P", "P", "In", "In", "In", "In", "P", "P", "P", "P", "In", "In", "In", "In", "P", "P", "P", "P", "In", "In", "In", "In", "P", "P", "P", "P", "In", "In", "In", "In", "P", "P", "P", "P", "In", "In", "In", "In", "P", "P", "P", "P", "In", "In", "In", "In", "Ti", "P", "P", "P", "P", "Ti", "Ti", "Ti", "Ti", "Ti", "Ti", "Ti", "Ti", "Ti", "Al", "Al", "Al", "Al", "Al", "Al", "Al", "Al", "Al", "Ti", "Ti", "Ti", "Ti", "Ti", "Ti", "Ti", "Ti", "Ti", "Al", "Al", "Al", "Al", "Al", "Al", "Al", "Al", "Al", "Ti", "Ti", "Ti", "Ti", "Ti", "Ti", "Ti", "Ti", "Ti"], "cartesian_positions_angstrom": [[8.334, 4.164, -15.263], [8.335, 1.312, -15.224], [8.333, 7.017, -15.224], [5.551, 6.967, -15.219], [5.55, 1.36, -15.219], [5.509, 4.166, -15.181], [2.771, 6.973, -15.194], [2.772, 1.358, -15.195], [2.817, 4.166, -15.104], [6.976, 5.599, -13.315], [6.978, 2.725, -13.314], [1.273, 5.641, -13.286], [1.275, 2.688, -13.284], [4.204, 8.341, -13.011], [6.766, 8.336, -12.987], [1.648, 8.337, -12.936], [4.226, 5.976, -12.899], [4.224, 2.354, -12.899], [2.789, 4.166, -12.408], [5.699, 4.164, -11.961], [8.297, 6.639, -11.474], [8.298, 1.692, -11.473], [8.06, 4.164, -10.802], [2.557, 6.361, -10.433], [2.56, 1.971, -10.433], [5.726, 6.471, -10.372], [5.731, 1.867, -10.372], [1.95, 4.168, -9.046], [6.343, 4.174, -8.953], [2.16, 8.342, -8.835], [6.214, 8.344, -8.71], [4.106, 4.173, -7.503], [4.15, 8.347, -7.26], [-0.0, 4.172, -7.328], [0.043, 8.347, -7.434], [4.169, 6.198, -5.921], [4.169, 2.147, -5.921], [0.007, 6.281, -5.916], [0.007, 2.063, -5.917], [6.262, 2.087, -4.428], [6.262, 6.262, -4.428], [2.087, 2.087, -4.428], [2.087, 6.262, -4.428], [6.262, 4.174, -2.952], [6.262, 0.0, -2.952], [2.087, 4.174, -2.952], [2.087, 0.0, -2.952], [0.0, 8.349, -1.476], [0.0, 4.174, -1.476], [4.174, 8.349, -1.476], [4.174, 4.174, -1.476], [0.0, 2.087, 0.0], [0.0, 6.262, 0.0], [4.174, 2.087, 0.0], [4.174, 6.262, 0.0], [2.087, 6.262, 1.476], [2.087, 2.087, 1.476], [6.262, 6.262, 1.476], [6.262, 2.087, 1.476], [2.087, 0.0, 2.952], [2.087, 4.174, 2.952], [6.262, 0.0, 2.952], [6.262, 4.174, 2.952], [4.174, 4.174, 4.428], [4.174, 8.349, 4.428], [0.0, 4.174, 4.428], [0.0, 0.0, 4.428], [4.167, 6.249, 5.917], [4.156, 2.083, 5.918], [0.006, 6.285, 5.901], [0.011, 2.075, 5.925], [6.25, 2.125, 7.372], [6.27, 6.346, 7.361], [2.091, 1.994, 7.432], [2.069, 6.313, 7.394], [6.444, 4.236, 8.831], [1.858, 4.129, 8.828], [6.124, 0.062, 8.899], [2.242, 8.301, 9.0], [4.097, 4.725, 9.754], [8.27, 8.027, 10.147], [4.301, 0.324, 10.862], [1.046, 3.599, 11.25], [6.494, 3.774, 11.25], [6.984, 6.098, 11.858], [4.154, 3.197, 11.902], [3.758, 6.21, 11.906], [1.167, 0.679, 12.111], [5.345, 7.517, 13.436], [8.11, 7.546, 13.495], [8.105, 2.064, 13.503], [5.364, 4.81, 13.515], [2.637, 2.039, 13.516], [5.398, 1.936, 13.522], [2.615, 4.78, 13.538], [2.552, 7.584, 13.547], [8.164, 4.769, 13.57], [6.761, 0.591, 15.548], [3.985, 0.596, 15.559], [1.189, 6.181, 15.562], [1.205, 3.382, 15.575], [3.983, 6.173, 15.588], [1.184, 0.618, 15.587], [6.758, 3.385, 15.589], [6.752, 6.178, 15.593], [3.994, 3.383, 15.594], [2.589, 4.778, 17.64], [2.59, 1.997, 17.643], [2.586, 7.563, 17.637], [8.159, 4.778, 17.639], [8.156, 1.994, 17.648], [8.148, 7.563, 17.641], [5.373, 4.774, 17.648], [5.373, 1.987, 17.628], [5.369, 7.56, 17.648], [3.979, 6.162, 19.703], [3.984, 3.385, 19.708], [3.981, 0.611, 19.702], [1.198, 6.166, 19.703], [1.202, 3.388, 19.703], [1.199, 0.606, 19.703], [6.762, 6.162, 19.704], [6.758, 3.384, 19.705], [6.76, 0.609, 19.704], [2.598, 4.774, 21.783], [2.599, 1.996, 21.781], [2.598, 7.56, 21.75], [8.151, 4.773, 21.762], [8.151, 1.996, 21.761], [8.149, 7.559, 21.758], [5.366, 4.774, 21.795], [5.366, 1.996, 21.798], [5.368, 7.56, 21.75]]}, "structure_relaxed_in_r2scan": {"lattice_angstrom": [[8.349, 0.0, 0.0], [0.0, 8.349, 0.0], [1.235, -0.781, 38.941]], "species": ["Al", "Al", "Al", "Al", "Al", "Al", "Al", "Al", "Al", "Ti", "Ti", "Ti", "Ti", "P", "Ti", "Ti", "Ti", "Ti", "P", "P", "P", "P", "Ti", "In", "In", "In", "In", "P", "P", "P", "P", "In", "In", "In", "In", "P", "P", "P", "P", "In", "In", "In", "In", "P", "P", "P", "P", "In", "In", "In", "In", "P", "P", "P", "P", "In", "In", "In", "In", "P", "P", "P", "P", "In", "In", "In", "In", "P", "P", "P", "P", "In", "In", "In", "In", "P", "P", "P", "P", "In", "In", "In", "In", "Ti", "P", "P", "P", "P", "Ti", "Ti", "Ti", "Ti", "Ti", "Ti", "Ti", "Ti", "Ti", "Al", "Al", "Al", "Al", "Al", "Al", "Al", "Al", "Al", "Ti", "Ti", "Ti", "Ti", "Ti", "Ti", "Ti", "Ti", "Ti", "Al", "Al", "Al", "Al", "Al", "Al", "Al", "Al", "Al", "Ti", "Ti", "Ti", "Ti", "Ti", "Ti", "Ti", "Ti", "Ti"], "cartesian_positions_angstrom": [[8.305, 4.167, -15.255], [8.313, 1.31, -15.237], [8.312, 7.022, -15.24], [5.532, 6.96, -15.231], [5.531, 1.371, -15.229], [5.504, 4.168, -15.208], [2.749, 6.978, -15.211], [2.749, 1.356, -15.211], [2.778, 4.169, -15.141], [6.972, 5.598, -13.347], [6.974, 2.734, -13.344], [1.237, 5.674, -13.292], [1.238, 2.663, -13.288], [4.166, 8.344, -13.133], [6.73, 8.341, -13.004], [1.645, 8.343, -12.992], [4.223, 6.016, -12.926], [4.223, 2.324, -12.93], [2.802, 4.17, -12.559], [5.711, 4.167, -11.961], [8.269, 6.619, -11.444], [8.272, 1.716, -11.443], [7.865, 4.168, -10.812], [2.556, 6.354, -10.459], [2.558, 1.988, -10.458], [5.661, 6.537, -10.431], [5.661, 1.802, -10.431], [2.011, 4.172, -9.038], [6.318, 4.171, -8.904], [2.159, 8.345, -8.854], [6.204, 8.345, -8.713], [4.111, 4.172, -7.483], [4.141, 8.347, -7.265], [0.013, 4.173, -7.351], [0.047, 8.348, -7.436], [4.168, 6.206, -5.902], [4.168, 2.139, -5.903], [0.013, 6.281, -5.91], [0.013, 2.066, -5.91], [6.262, 2.087, -4.428], [6.262, 6.262, -4.428], [2.087, 2.087, -4.428], [2.087, 6.262, -4.428], [6.262, 4.174, -2.952], [6.262, 0.0, -2.952], [2.087, 4.174, -2.952], [2.087, 0.0, -2.952], [0.0, 8.349, -1.476], [0.0, 4.174, -1.476], [4.174, 8.349, -1.476], [4.174, 4.174, -1.476], [0.0, 2.087, 0.0], [0.0, 6.262, 0.0], [4.174, 2.087, 0.0], [4.174, 6.262, 0.0], [2.087, 6.262, 1.476], [2.087, 2.087, 1.476], [6.262, 6.262, 1.476], [6.262, 2.087, 1.476], [2.087, 0.0, 2.952], [2.087, 4.174, 2.952], [6.262, 0.0, 2.952], [6.262, 4.174, 2.952], [4.174, 4.174, 4.428], [4.174, 8.349, 4.428], [0.0, 4.174, 4.428], [0.0, 0.0, 4.428], [4.166, 6.247, 5.911], [4.149, 2.086, 5.918], [-0.007, 6.284, 5.9], [0.005, 2.074, 5.921], [6.247, 2.111, 7.388], [6.262, 6.346, 7.384], [2.079, 1.982, 7.447], [2.066, 6.316, 7.392], [6.478, 4.226, 8.833], [1.873, 4.142, 8.847], [6.089, 0.056, 8.936], [2.26, 8.287, 9.006], [4.125, 4.718, 9.759], [8.277, 8.041, 10.136], [4.318, 0.39, 10.99], [1.052, 3.691, 11.286], [6.479, 3.75, 11.276], [6.985, 6.043, 11.863], [4.174, 3.248, 11.952], [3.782, 6.206, 11.924], [1.148, 0.721, 12.093], [5.337, 7.484, 13.5], [8.08, 7.556, 13.492], [8.105, 2.046, 13.558], [5.386, 4.781, 13.584], [2.63, 2.068, 13.524], [5.395, 1.917, 13.559], [2.656, 4.798, 13.582], [2.558, 7.626, 13.554], [8.186, 4.748, 13.602], [6.758, 0.57, 15.566], [3.975, 0.601, 15.57], [1.192, 6.198, 15.557], [1.219, 3.382, 15.584], [3.991, 6.183, 15.601], [1.188, 0.619, 15.59], [6.765, 3.375, 15.6], [6.766, 6.176, 15.602], [3.998, 3.378, 15.616], [2.595, 4.788, 17.603], [2.593, 2.002, 17.627], [2.58, 7.572, 17.618], [8.168, 4.78, 17.607], [8.157, 1.992, 17.622], [8.152, 7.562, 17.627], [5.378, 4.768, 17.63], [5.374, 1.979, 17.604], [5.368, 7.558, 17.642], [3.979, 6.161, 19.655], [3.982, 3.385, 19.66], [3.981, 0.612, 19.657], [1.204, 6.164, 19.657], [1.208, 3.39, 19.659], [1.2, 0.611, 19.656], [6.764, 6.16, 19.653], [6.761, 3.383, 19.657], [6.762, 0.61, 19.656], [2.596, 4.773, 21.722], [2.597, 2.001, 21.715], [2.598, 7.561, 21.679], [8.155, 4.776, 21.676], [8.152, 1.997, 21.672], [8.155, 7.56, 21.674], [5.366, 4.773, 21.707], [5.368, 1.998, 21.722], [5.374, 7.56, 21.646]]}}], "notes_on_the_results": {"notes": ["in cells 1, 2, 3 and 4 the two interfaces together are rich in the semiconductor's anions, as the search could choose among a face's endings and add atoms; a real contact with fewer to draw on could have another barrier", "at electron barriers under 0.09 eV the Fermi level is inside r²SCAN's own conduction band, whose electrons may hold the barrier up", "in 2 of its 4 cells the two crystals have mixed, so the interface isn't abrupt: the barrier there is that of the mixed layer found, and not of the contact's own crystal and face, and the interface energy includes the heat of that reaction, as far as this thin cell and short search let it go", "the search could add or remove atoms at the chemical potentials given, as if from a reservoir, and the interface energy includes what that gained; had the two crystals been their only source, with pure elements left over, the same cells would give 0.74 J/m², or less if those elements reacted in turn"]}, "run_times": ["structure search with the learned potential PET-MAD, 5 runs (126 to 137 atoms): 504 to 852 s each on 16 vCPUs (AMD EPYC, Intel Xeon).", "r²SCAN relaxation in our DFT code, 4 runs (126 to 133 atoms): 129 to 271 s each on 16 vCPUs (AMD EPYC, Intel Xeon).", "r²SCAN single point in our DFT code (126 atoms): 382 s on 16 vCPUs (AMD EPYC).", "r²SCAN single point in our DFT code, 3 runs (126 to 133 atoms): 85 to 149 s each on 16 vCPUs (AMD EPYC)."]}